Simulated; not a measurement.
{"formula": "Ti3Co5P4", "space_group": "Pm", "property": "relaxed structure and formation energy", "method": {"name": "r²SCAN", "program": "dft", "known_error": "On magnetic metals in our tests, it missed measured formation enthalpies by 0.08 eV per atom and volumes by 2% on average. Its competing phases and elements may have used any of our builds. Put on one zero, their energies agreed within 0.13 meV per atom in nine of ten, but about one magnetic run in fifty ended in another state."}, "notes": ["A learned potential took the relaxation's first steps, and DFT finished it. No distortion of lower symmetry was looked for, except any that an order of spins or orbitals brings, so the crystal may be unstable against one.", "The hull is built from a list of measured and predicted phases of these elements, in the same method. Most of those were relaxed by a learned potential and then loosely by DFT, which in a few left the potential's cell as it was.", "In our tests the cohesive energies of 22 transition metals missed by 0.4 eV per atom on average, and a compound carries its elements' errors in proportion.", "The states at the Fermi level are averaged over about 0.1 eV.", "A label such as Ti1 counts that element's sites, in the structure's order.", "The formation energy is relative to ω-Ti (lower in r²SCAN than its usual form), ferromagnetic fcc Co (lower in r²SCAN than its usual form) and black P (measured enthalpies usually start from red P or else from white P, which lies higher).", "Our list of phases has no other structure of this formula, so none was compared.", "r²SCAN puts the magnetic metals Cr, Fe and Co too low in energy beside many of their compounds, so one that has been made can seem unstable, most of all where that element is among its competing phases. In our tests, the formation energies of CoSb, Co₂P, Zr₂Co, HfCo₂, FeGe, FeSi and Cr₃Si lay about 0.1 to 0.2 eV per atom above measured ones, but those of Pt's alloys with Cr or Fe (CrPt₃, FePt, FePt₃ and Fe₃Pt) lay about as far below.", "r²SCAN can give a metal moments that are too large, or that the real one lacks, and can choose the wrong order."], "values": {"formation_energy_eV_per_atom": -0.928, "energy_above_hull_meV_per_atom": 37, "cohesive_energy_eV_per_atom": 5.2, "band_gap_eV": 0.0, "states_at_fermi_level_per_eV_per_atom": 0.36, "unenhanced_sommerfeld_coefficient_mJ_per_K2_per_mol_of_atoms": 0.86, "density_g_per_cm3": 6.62, "volume_Å3_per_atom": 11.76, "magnetic_order": "ferromagnetic", "kind_of_order_is_decided_in_this_method": true, "net_moment_μB_per_formula_unit": 3.8, "dimensions_of_bonding": 3, "is_polar": true, "nearest_neighbours_Å": {"Co–P": 2.19, "Ti–P": 2.47}, "neighbours": {"Ti1": "5 P (1 at 2.47, 2 at 2.51 and 2 at 2.55 Å), 8 Co at 2.71 to 2.91 Å and 2 Ti at 3.13 and 3.14 Å [1 more P at 3.40 Å]", "Ti2": "5 P (2 at 2.52, 1 at 2.53 and 2 at 2.57 Å), 6 Co at 2.67 to 2.80 Å and 4 Ti (2 at 3.00, 1 at 3.13 and 1 at 3.14 Å) [1 more P at 3.36 Å]", "Ti3": "5 P (1 at 2.50, 2 at 2.54 and 2 at 2.56 Å), 7 Co at 2.64 to 3.01 Å and 2 Ti at 3.00 Å [1 more P at 3.24 Å]", "Co1 and Co2": "4 P at 2.19 to 2.27 Å, 4 Co at 2.58 to 2.75 Å and 4 Ti at 2.64 to 2.80 Å [CoP₄ tetrahedron, angles 97 to 117°]", "Co3": "5 P (1 at 2.38, 2 at 2.47 and 2 at 2.53 Å), 6 Co at 2.68 to 2.75 Å and 3 Ti (2 at 2.91 and 1 at 3.01 Å)", "Co4 and Co5": "4 P at 2.22 to 2.29 Å, 3 Co at 2.58 to 2.73 Å and 5 Ti at 2.65 to 2.77 Å [CoP₄ tetrahedron, angles 98 to 118°]", "P1 and P2": "6 Co at 2.19 to 2.53 Å and 3 Ti at 2.47 to 2.56 Å", "P3": "5 Co at 2.20 to 2.38 Å and 4 Ti (2 at 2.51 and 2 at 2.57 Å)", "P4": "4 Co (2 at 2.24, 1 at 2.25 and 1 at 2.26 Å) and 5 Ti (1 at 2.50, 2 at 2.52 and 2 at 2.55 Å)"}, "lowest_mixture_of_other_formulas": [{"formula": "TiCoP", "space_group": "Pnma", "share_of_atoms": 0.65, "formation_energy_eV_per_atom": -1.132, "structure_is_from": "the Materials Project"}, {"formula": "Ti2Co12P7", "space_group": "P-6", "share_of_atoms": 0.35, "formation_energy_eV_per_atom": -0.654, "structure_is_from": "the Materials Project"}], "energy_above_that_mixture_meV_per_atom": 37}, "structure": {"cell": {"a": 5.927, "b": 3.556, "c": 6.695, "beta": 90.91}, "sites": [["Ti", "1a", 0, 0, 0], ["Ti", "1a", 0.4965, 0, 0.8488], ["Ti", "1b", 0.5402, 0.5, 0.4911], ["Co", "1a", 0.3801, 0, 0.2331], ["Co", "1a", 0.8781, 0, 0.6079], ["Co", "1b", 0.0581, 0.5, 0.3414], ["Co", "1b", 0.1638, 0.5, 0.7319], ["Co", "1b", 0.6711, 0.5, 0.1139], ["P", "1a", 0.2413, 0, 0.5424], ["P", "1a", 0.7581, 0, 0.2975], ["P", "1b", 0.2923, 0.5, 0.0559], ["P", "1b", 0.7913, 0.5, 0.795]], "relaxed_in": "r²SCAN", "before_relaxation": {"source": "a guess, made by putting other elements into another crystal's structure, and relaxing or resizing it with learned potentials", "space_group": "Pm", "cell": {"a": 5.904, "b": 3.55, "c": 6.724, "beta": 90.72}, "sites": [["Ti", "1a", 0, 0, 0], ["Ti", "1a", 0.4968, 0, 0.8509], ["Ti", "1b", 0.5411, 0.5, 0.4937], ["Co", "1a", 0.381, 0, 0.236], ["Co", "1a", 0.8797, 0, 0.609], ["Co", "1b", 0.0552, 0.5, 0.3376], ["Co", "1b", 0.1641, 0.5, 0.7388], ["Co", "1b", 0.6699, 0.5, 0.1158], ["P", "1a", 0.2422, 0, 0.5451], ["P", "1a", 0.7608, 0, 0.299], ["P", "1b", 0.2921, 0.5, 0.0589], ["P", "1b", 0.7918, 0.5, 0.7974]]}}, "notes_on_the_results": {"notes": ["Through its 5 P, Ti1 shares edges with 4 Ti and 8 Co, and corners with 8 Ti (Ti–P–Ti 135 to 138°) and 8 Co. Through its 5 P, Ti2 shares edges with 6 Ti and 6 Co, and corners with 4 Ti (Ti–P–Ti 138°) and 12 Co. Through its 5 P, Ti3 shares edges with 4 Ti and 8 Co, and corners with 4 Ti (Ti–P–Ti 135 to 136°) and 12 Co. Through its 4 to 5 P, each Co shares edges with 4 to 5 Ti and 3 to 8 Co, and corners with 5 to 8 Ti and 8 to 11 Co (Co–P–Co 105 to 142°).", "The relaxed crystal is itself among the listed phases, one built by analogy with a form of Ti₃Fe₅P₄."]}, "run_times": {"relaxation_and_ground_state": ["The learned potential PET-OMat, first guess at the structure, which DFT may not use (12 atoms): 12 s on 4 vCPUs (AMD EPYC).", "r²SCAN single point, 2 runs (12 atoms): 19 s (60 k-points, spin-polarised) and 28 s (320 k-points, light settings) on 4 vCPUs (AMD EPYC).", "r²SCAN single point, 16 runs: from 17 s (12 atoms, 320 k-points, spin-polarised, light settings) to 51 s (24 atoms, 330 k-points, spin-polarised) on 16 vCPUs (AMD EPYC), summing to 6.8 min.", "r²SCAN relaxation, 3 runs: from 25 s (12 atoms, 280 k-points, 7 steps) to 2.0 min (24 atoms, 330 k-points, spin-polarised, 5 steps) on 16 vCPUs (AMD EPYC), summing to 3.2 min.", "r²SCAN single point with band energies (12 atoms, 660 k-points, bands at 428 k-points, spin-polarised): 63 s on 16 vCPUs (AMD EPYC).", "Together these used 3.0 vCPU-hours."]}}